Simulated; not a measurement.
{"formula": "RbSmO2", "space_group": "R-3m", "property": "point defect", "of": {"defect": "interstitial H"}, "method": {"name": "DD-RSH-CAM supercell at one k-point, with the atoms held where r²SCAN left them after a search in PBEsol, and corrected for its size", "program": "VASP 6.6.1, with our DFT code for the band gap and the permittivities, and pydefect 0.10.1 for the correction", "known_error": "Hydrogen's levels were 0.13 eV from measured ones on average in eight semiconductors, though in wide gaps it came out deep where a shallow state is also seen."}, "notes": ["Charges from +1 to −1 were calculated, in a supercell of 48 atoms whose images lie 9.9 Å apart. There, at one mean-value k-point, away from Γ, VASP relaxed ten defect structures with PBEsol, and then, with r²SCAN, the best at each charge that the defect held. A relaxation stops, often at its first step in the second functional, once it is predicted to gain under 4 meV more in the first or 8 meV in the second, and that gain is counted. One that runs out of steps may have up to 50 meV left. The size correction (after Kumagai and Oba) uses a static permittivity of 10.3 to 19.0 by axis.", "Only its likeliest places were calculated, so a lower one may have been missed. Only the nearest neighbours are listed, so longer bonds may be left out.", "In our tests on nine oxides of Zn, Cd or main-group metals, DD-RSH-CAM's gap was always wider than the measured one, by 0.7 eV on average. So this gap may be too wide, and levels may lie nearer one edge or both than is given.", "The remaining notes are on the crystal's structure and ground state.", "Sm is calculated as trivalent, with its 4f electrons held in the core, so their moment and levels are left out. Its PAW file is pslibrary's, regenerated with an added f projector that was set by agreement with VASP.", "Sm's empty 4f level may really lie below the conduction band, and narrow the gap.", "The gap in r²SCAN is usually too narrow, unless a real 4f level lies inside it."], "caution": "Some of these results are doubtful; see the notes after them.", "values": {"host_band_gap_eV": 6.52, "stable_charges": [1, -1], "transition_levels": [{"charges": "+1/-1", "above_valence_band_eV": 4.77, "below_conduction_band_eV": 1.75}]}, "structure": {"cell": {"a": 3.582, "c": 19.619}, "sites": [["Rb", "3a", 0, 0, 0], ["Sm", "3b", 0, 0, 0.5], ["O", "6c", 0, 0, 0.2267]], "relaxed_in": "r²SCAN", "starting_structure": "a measured one from the Crystallography Open Database"}, "ground_state": {"method": "r²SCAN", "program": "our DFT code", "energy_above_hull_meV_per_atom": 0, "magnetic_order_without_4f_moments": "none"}, "notes_on_the_results": {"notes": ["VASP then ran DD-RSH-CAM on four of the defect's structures and on the perfect cell, with the atoms held. Those are the states that were stable in r²SCAN or might become so, and the hybrid hasn't tested any other charge. The valence-band top is the perfect cell's highest level, moved by r²SCAN's step from its k-point to the true top, and the gap of 6.5 eV is DD-RSH-CAM's by our DFT code. The 4f electrons of Sm are held in the core, so any band edge, level or trapping that they would bring is left out. DD-RSH-CAM's share of exact exchange falls from 100% at short range to 28% at long range, which is the inverse of the crystal's electronic permittivity, and is half way between at 0.4 Å.", "As the Fermi level rises through the gap, the defect's charge goes from +1 to −1. (+1/−1) lies 4.77 eV above the valence-band top and 1.75 eV below the conduction-band bottom. It takes more than one electron at once (negative U), and there the charge 0 lies 1.25 eV higher.", "Counting from the valence-band top, the study from r²SCAN's energies, in HSE06's gap of 4.9 eV, has (+1/−1) at 3.53 eV. That puts (+1/−1) 1.40 eV below HSE06's conduction-band bottom.", "At a charge of +1, it has 1 O at 0.96 Å. At a charge of −1, it has 1 Sm at 2.11 Å, 3 Rb at 2.36 Å and 3 O at 2.56 Å.", "Another form of this crystal is 1 meV per atom lower, so this one may be unstable to a distortion that this supercell can't hold."]}, "run_times": {"this_property": ["Our DFT code, r²SCAN DFPT permittivity and Born charges with their ground state (4 atoms, 196 k-points, 256-point k-mesh for the field's response in a reduced basis, 672-point k-mesh for the sum of the electric susceptibility): 92 s on 4 vCPUs (AMD EPYC).", "Our DFT code, RPA@r²SCAN dielectric matrix at one q-point with its ground state (4 atoms, 16 k-points, 652 empty bands, 150 eV screening cutoff): 8 s on 4 vCPUs (Intel Xeon).", "Our DFT code, DD-RSH-CAM single point (4 atoms, 81 k-points): 13 s on 16 vCPUs (Intel Xeon).", "Our DFT code, DD-RSH-CAM's screened stand-in single point with band energies (4 atoms, 81 k-points, bands at 3 k-points): 20 s on 16 vCPUs (Intel Xeon).", "Our DFT code, r²SCAN single point (4 atoms, 196 k-points): 5 s on 4 vCPUs (Intel Xeon).", "Our DFT code, HSE06 single point with band energies (4 atoms, 81 k-points, bands at 3 k-points): 22 s on 16 vCPUs (Intel Xeon).", "Our DFT code, r²SCAN single point with band energies (4 atoms, 256 k-points, bands at 4 k-points): 4 s on 4 vCPUs (Intel Xeon).", "Our DFT code, r²SCAN DFPT Γ-point phonons, permittivity and Born charges with their ground state (4 atoms, 196 k-points, 256-point k-mesh for the field's response in a reduced basis, 672-point k-mesh for the sum of the electric susceptibility): 3.6 min on 4 vCPUs (Intel Xeon).", "pydefect, finite-size charge corrections, 17 runs: 2 to 3 s each on 4 vCPUs, summing to 39 s.", "Its runs, timed or not, include those on the perfect crystal, and the semilocal search for the defect's structures."]}}